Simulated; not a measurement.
{"formula": "Na2ScCrS4", "space_group": "P2/m", "property": "band gap", "method": {"name": "HSE06, without phonons or spin–orbit coupling", "program": "dft", "known_error": "In our tests on 44 magnetic insulators of 3d metals, HSE06 missed the measured gap, mostly an edge of absorption, by 0.7 eV on average, and was usually too wide."}, "notes": ["Whether the gap is direct is judged in the zone of the magnetic cell, which is twice as large as the crystal's primitive cell and folds its bands.", "HSE06 can open a false gap in a magnetic chalcogenide, pnictide or intermetallic compound of V, Cr, Fe, Co or Ni that is really a metal, or make a real gap far too wide: in one of our tests three times the measured one.", "The remaining notes are on the crystal's structure and ground state.", "r²SCAN can choose the wrong magnetic order, or give one to a crystal that really has none."], "values": {"band_gap_eV": 2.37, "gap_type": "indirect", "least_direct_gap_eV": 2.56}, "structure": {"cell": {"a": 6.326, "b": 3.67, "c": 6.879, "beta": 108.04}, "sites": [["Na", "1a", 0, 0, 0], ["Na", "1e", 0.5, 0.5, 0], ["Sc", "1f", 0, 0.5, 0.5], ["Cr", "1g", 0.5, 0, 0.5], ["S", "2m", 0.2498, 0, 0.7141], ["S", "2n", 0.2775, 0.5, 0.2941]], "relaxed_in": "r²SCAN", "starting_structure": "a calculated one from the Alexandria database"}, "ground_state": {"method": "r²SCAN", "program": "dft", "energy_above_hull_meV_per_atom": 24, "band_gap_eV": 1.71, "magnetic_order": "antiferromagnetic"}, "run_times": {"this_property": ["HSE06 single point with band energies (16 atoms, 30 k-points, bands at 9 k-points, spin-polarised): 68 s on 16 vCPUs (Intel Xeon)."]}}